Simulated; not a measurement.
{"formula": "V5Fe", "space_group": "Cmmm", "property": "plasma frequency and Fermi velocity", "method": {"name": "r²SCAN", "program": "The DFT code and BoltzTraP2 26.3.1", "known_error": "In our tests on 28 metals, its plasma frequencies missed the measured ones by 13% in the median and were mostly too high, most of all in the magnets Fe and FeSn, at 1.7 and 2.6 times the measured."}, "notes": ["BoltzTraP2 interpolated the bands from 434 irreducible k-points. The sums over the Fermi surface are at 300 K, without spin–orbit coupling. The plasma frequency is Drude's, unscreened. All electrons are taken to have one mean free path λ, which isn't calculated. Correlations that make electrons heavier are left out.", "These are the figures of the magnetic order that is given, and can change much with that order.", "The remaining notes are on the crystal's structure and ground state.", "r²SCAN puts the magnetic metals Cr, Fe and Co too low in energy beside many of their compounds, so one that has been made can seem unstable, most of all where that element is among its competing phases.", "r²SCAN can give a metal moments that are too large, or that the real one lacks, and can choose the wrong order."], "structure": {"cell": {"a": 4.159, "b": 8.862, "c": 4.116}, "sites": [["V", "2a", 0, 0, 0], ["V", "4i", 0, 0.3356, 0], ["V", "4j", 0, 0.1622, 0.5], ["Fe", "2c", 0.5, 0, 0.5]], "relaxed_in": "r²SCAN", "starting_structure": "a calculated one from the Open Quantum Materials Database"}, "values": {"plasma_frequency_eV": 5.12, "rms_fermi_velocity_1e5_m_per_s": 3.75, "resistivity_times_mean_free_path_1e-16_ohm_m2": 7.67, "lowest_plasma_frequency_eV": 3.91, "highest_plasma_frequency_eV": 5.64, "resistivity_times_mean_free_path_along_best_axis_1e-16_ohm_m2": 6.27, "resistivity_times_mean_free_path_along_worst_axis_1e-16_ohm_m2": 13.5, "spin_polarisation_of_current_percent": 16}, "ground_state": {"method": "r²SCAN", "program": "dft", "energy_above_hull_meV_per_atom": 9, "magnetic_order": "ferrimagnetic"}, "notes_on_the_results": {"notes": ["The plasma frequency is 5.64 eV along c, 5.62 along a and 3.91 along b, with a root mean square of 5.12.", "The resistivity times λ is 6.27 × 10⁻¹⁶ Ω m² along c, 6.35 along a and 13.5 along b, with a harmonic mean of 7.67.", "The mean plasma frequency is 3.89 eV for the spin of the positive moments and 3.32 eV for the spin of the negative moments, which add in squares. In these sums the two spins have 0.51 and 0.39 states per eV and atom, with root-mean-square velocities of 3.78 and 3.71 × 10⁵ m/s. With one relaxation time, the current's spin polarisation is 16%, in favour of the spin of the positive moments."]}, "run_times": {"this_property": ["r²SCAN single point with band energies, 3 runs (6 atoms, 1,152 k-points, spin-polarised): from 17 s (bands at 170 k-points) to 31 s (bands at 434 k-points) on 16 vCPUs (AMD EPYC), summing to 73 s.", "BoltzTraP2, band interpolation and Boltzmann transport, 2 runs (6 atoms, 15 bands): 9 s (170 irreducible k-points) and 12 s (434 irreducible k-points) on 4 vCPUs (AMD EPYC).", "Together these used 21 vCPU-minutes."]}}